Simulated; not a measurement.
{"fragment": "CH3", "formula": "CH3", "covered_by": "(EtCp)*, 5 in the cell, or 3.4 a nm²", "abbreviations": {"EtCp": "ethylcyclopentadienyl, C7H9"}, "face": "CoSi₂(111)", "about": "Part of a network of reactions for the thermal atomic layer deposition of CoSi2 on itself. The slab was cut from the crystal at rev-vdW-DF2's lattice (a = 5.349 Å), and is 10.7 Å thick, with its lowest 50% of atoms held and Si outermost. In rev-vdW-DF2 it had the lowest surface energy of 18 endings of 9 low-index faces that aren't polar, each in its smallest cell, at chemical potentials midway between those of the film's equilibria with its two neighbouring solids. In rev-vdW-DF2's tests of this slab with Cl, CO and an adatom, a finer k-mesh than the energies' moved an energy of adsorption by up to 0.02 eV (1.6%), a wider cell (where the site was the same) by 0.01 eV (1.2%), and more held layers by 0.09 eV (7.5%), where the percentages are of those energies' mean size.", "method": "Plane-wave PAW DFT in our DFT code. rev-vdW-DF2 made the structures and vibrations, from starts that learned potentials proposed, and r²SCAN+rVV10, optB88-vdW and RPBE are single points on those structures. optB88-vdW is close kin to rev-vdW-DF2, so their agreement shows little. RPBE has no dispersion, so it binds large fragments too weakly, to the slab and to each other. A star marks what is adsorbed. Energies are electronic, with no zero-point energy unless they say so. PET-MAD ran with D3 dispersion. The slab is Co48Si96, with its lowest 72 atoms held, in a cell of 1.49 nm² by 30 Å, with a dipole correction. Its k-mesh is 2×2 shifted for structures and 3×3 shifted for energies, which are extrapolated from a Gaussian smearing of 0.2 eV. Each energy had a search for lower electronic states. rev-vdW-DF2's also tested for a magnet, and the other methods have spin only where it found one. In a bond or a structure the slab's atoms are marked (s) and the layer's (l), and z is from the slab's highest atom under the layer alone. Atoms count as bonded within 1.22 times the sum of their covalent radii plus 0.1 Å, and hollows of different stacking aren't told apart. Wavenumbers are with the slab held still, so by the reduced mass the stretch of a bond to one of its atoms is too low, by up to about half where that atom is much the lighter. The layer is held still too, so the stretch of a heavy atom's bond to one of its light atoms can be several times too low. The layer's copies are spectators, and whatever the equation names is added to them. Every structure has that same count, which stay whole on the slab but are arranged anew, and its energy is taken against the layer alone, as its own search arranged it, which needn't be the lowest way. What is added can squeeze the spectators into the rest of a small cell, which can cost more than on a wide face at this coverage. Only a metal atom that is added, bare or in a complex, may bond to spectators, and not if one of its ligands is their like. Any other bond to one counts as another species, and so as another step. Whether such a layer would form, or last at a process's temperature, isn't tested here.", "the_layer_alone_in_rev-vdW-DF2": {"copies_by_their_bonds": {"C to 1 Co and 1 Si (×2); C to 1 Si": 1, "C to 1 Co and 1 Si; C to 1 Si (×2)": 1, "C to 1 Co; C to 1 Co and 1 Si; C to 1 Si": 1, "C to 1 Co; C to 1 Si (×2)": 1, "C to 1 Si": 1}}, "known_errors": ["Against 9 binding energies of H, O and small molecules on Ru, Rh and Ir, derived from measurements, the mean absolute error was 0.33 eV (29% of the mean size) in rev-vdW-DF2, 0.49 (43%) in r²SCAN+rVV10, 0.33 (29%) in optB88-vdW and 0.29 (25%) in RPBE. In rev-vdW-DF2, all of them were too strong. RPBE's error is mostly that of NH₃ and two alkanes, which it binds too weakly or not at all. In rev-vdW-DF2, 7 differences between them of over 0.2 eV (0.61 on average) were 25% off, and 100% had the right sign. So rev-vdW-DF2 missed our pass mark (0.2 eV and 25%, with differences under 50% off and 85% right in sign). Trends between faces are barely tested. No measured case had a halogen, a precursor or a large ligand, or was on Mo or a compound.", "That check is of clean faces. Among spectators only two values were checked, water's binding among O on Ru and CO's barrier to burning among O on Rh (with 0.44 of a layer, against the measured 0.5), and the mean absolute error was 0.18 eV (20% of the mean size) in rev-vdW-DF2, 0.33 (37%) in r²SCAN+rVV10, 0.18 (21%) in optB88-vdW and 0.27 (30%) in RPBE. These are too few for a pass.", "A lower arrangement may exist. A fragment that is no step's reactant has seldom had such a start.", "Of 161 random states and tops on covered faces, a search twice as long from another seed found one lower by over 0.1 eV for 29 (18%), by 1.12 eV at most, and only a higher one for 25. It found one for 1 of the 2 that had none.", "In 14 random cases with no spin in the narrower cells, VASP's r²SCAN+rVV10 gave the saddles' heights over their two ends within 0.008 eV of this program's on average (1.0% of their mean size), and 0.04 eV at worst."], "search": "The learned potential PET-MAD relaxed 68 starts, and then 32 changes to the lowest. Some were set aside, as a spectator broke up (8 starts); two spectators came within bonding distance (4 starts); a spectator rose out of contact with the slab (2 starts); it bonded to a spectator (2 starts). Another learned potential relaxed the lowest again. DFT relaxed 4 of the proposed structures.", "reaction": "CH3(g) → CH3*", "its_energy_eV": {"covered": {"rev-vdW-DF2": -2.21, "r²SCAN+rVV10": -2.16, "optB88-vdW": -2.35, "RPBE": -1.65, "range": "0.70 eV, 33% of their mean size (0.19 eV without RPBE)", "signs": "agree"}, "clean": {"rev-vdW-DF2": -2.35, "r²SCAN+rVV10": -2.34, "optB88-vdW": -2.32, "RPBE": -1.9}}, "rise_from_the_clean_face_eV": {"rev-vdW-DF2": 0.14, "r²SCAN+rVV10": 0.18, "optB88-vdW": -0.03, "RPBE": 0.24, "range": "0.27 eV, 183% of their mean size (0.21 eV without RPBE)", "signs": "too near zero to tell"}, "in_rev-vdW-DF2": {"bonded": "C to 1 Si", "bonded_on_the_clean_face": "C to 1 Si", "bonds_to_the_slab_Å": {"C1–Si(s)": [1.92]}, "own_bonds_Å": {"C1–H2": 1.1, "C1–H3": 1.1, "C1–H4": 1.1}, "bader_charge_e": -0.63, "bader_charges_e": {"C1": -0.67, "H2": 0.04, "H3": 0.0, "H4": -0.0}, "work_function_eV": {"the_layer_alone": 3.71, "with_it": 3.79}, "to_the_nearest_spectators_Å": ["H4–H(l) 1.99", "H3–H(l) 2.10", "C1–H(l) 2.56"], "structure_Å": "C1 0.00 0.00 1.74; H2 -0.50 -0.86 2.20; H3 -0.39 0.92 2.19; H4 1.07 -0.07 1.95; Si(s) -0.23 0.00 -0.17; H(l) 2.80 -0.85 2.58; H(l) -0.67 3.00 2.34; H(l) -2.50 0.51 1.92"}, "notes": ["Some of the clean face's values are from a cell of another width."], "run_times": ["a search for a fragment's layers with the learned potential PET-MAD (272 atoms): 11,290 s on 16 vCPUs (AMD EPYC).", "anneals by molecular dynamics, and relaxations with a learned potential, and not DFT (224 atoms): 123 s on one shared H100.", "relaxations with a learned potential, and not DFT, 2 runs (224 to 228 atoms): 2 s each on one shared H100.", "rev-vdW-DF2 relaxation of a slab in our DFT code, 8 runs (224 to 228 atoms): 333 to 843 s each on 16 vCPUs (AMD EPYC, Intel Xeon).", "rev-vdW-DF2 single point on a slab in our DFT code, with a search for lower electronic states, 3 runs (224 to 228 atoms): 294 to 541 s each on 32 vCPUs (AMD EPYC, Intel Xeon).", "a search for a fragment's poses with the learned potential PET-MAD (148 atoms): 307 s on 16 vCPUs (Intel Xeon).", "a search for a fragment's poses among spectators with the learned potential PET-MAD (228 atoms): 1,455 s on 16 vCPUs (Intel Xeon).", "r²SCAN+rVV10 single point on a slab in our DFT code, with a search for lower electronic states, 2 runs (224 to 228 atoms): 208 to 232 s each on 32 vCPUs (AMD EPYC).", "optB88-vdW single point on a slab in our DFT code, with a search for lower electronic states, 2 runs (224 to 228 atoms): 69 to 71 s each on 32 vCPUs (AMD EPYC).", "RPBE single point on a slab in our DFT code, with a search for lower electronic states, 2 runs (224 to 228 atoms): 40 to 59 s each on 32 vCPUs (AMD EPYC).", "rev-vdW-DF2 single point on a slab in our DFT code, with a search for lower electronic states (224 atoms): 77 s on 16 vCPUs (Intel Xeon).", "rev-vdW-DF2 force constants of an adsorbate by finite differences in our DFT code (228 atoms): 1,529 s on 16 vCPUs (Intel Xeon)."]}